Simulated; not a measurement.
{"formula": "WRu3", "space_group": "Pm-3m", "property": "relaxed structure and formation energy", "method": {"name": "r²SCAN", "program": "dft", "known_error": "On alloys and other crystals with few anions or none in our tests, it missed measured formation enthalpies by 0.05 eV per atom and volumes by 1.5% on average. Its competing phases and elements may have used one too. Put on one zero, their energies agreed within 0.13 meV per atom in nine of ten, but about one magnetic run in fifty ended in another state."}, "notes": ["A learned potential took the relaxation's first steps, and DFT finished it. No distortion of lower symmetry was looked for, except any that an order of spins or orbitals brings, so the crystal may be unstable against one.", "The values with spin–orbit coupling rest on a further run, with no atom moved. All the others leave it out.", "The hull is built from a list of measured and predicted phases of these elements, in the same method. Most of those were relaxed by a learned potential and then loosely by DFT, which in a few left the potential's cell as it was.", "In our tests the cohesive energies of 22 transition metals missed by 0.4 eV per atom on average, and a compound carries its elements' errors in proportion.", "The states at the Fermi level are averaged over about 0.1 eV.", "The formation energy is relative to bcc W and hcp Ru."], "caution": "Some of these results are doubtful; see the notes after them.", "values": {"formation_energy_eV_per_atom": -0.013, "energy_above_hull_meV_per_atom": 38, "cohesive_energy_eV_per_atom": 6.73, "band_gap_eV": 0.0, "states_at_fermi_level_per_eV_per_atom": 0.86, "unenhanced_sommerfeld_coefficient_mJ_per_K2_per_mol_of_atoms": 2.02, "density_g_per_cm3": 14.36, "volume_Å3_per_atom": 14.08, "magnetic_order": "none", "formation_energy_with_spin_orbit_eV_per_atom": -0.008, "band_gap_with_spin_orbit_eV": 0.0, "states_at_fermi_level_with_spin_orbit_per_eV_per_atom": 0.86, "dimensions_of_bonding": 3, "is_polar": false, "nearest_neighbours_Å": {"W–Ru": 2.71}, "neighbours": {"W": "12 Ru at 2.71 Å [cuboctahedron]", "Ru": "4 W at 2.71 Å and 8 Ru at 2.71 Å [cuboctahedron]"}, "shortest_distances_of_other_pairs_Å": {"W–W": 3.83}, "lowest_mixture_of_other_formulas": [{"formula": "W3Ru13", "space_group": "P-6m2", "share_of_atoms": 0.923, "formation_energy_eV_per_atom": -0.052, "structure_is_from": "our own calculations"}, {"formula": "W", "share_of_atoms": 0.077}], "energy_above_that_mixture_meV_per_atom": 35}, "structure": {"cell": {"a": 3.833}, "sites": [["W", "1a", 0, 0, 0], ["Ru", "3c", 0, 0.5, 0.5]], "relaxed_in": "r²SCAN", "before_relaxation": {"source": "a calculated one from the Alexandria database", "space_group": "Pm-3m", "cell": {"a": 3.865}, "sites": [["W", "1a", 0, 0, 0], ["Ru", "3c", 0, 0.5, 0.5]]}}, "notes_on_the_results": {"notes": ["The crystal lies 38 meV per atom above another structure of this formula, one from the Materials Project in space group P6_3/mmc. That structure has a formation energy of −0.051 eV per atom and 14.0 Å³ per atom, and is listed with 8 atoms in its primitive cell. On its own mesh of k-points, that structure's gap is zero in r²SCAN.", "No lower state came from starting with parallel or opposed spins."]}, "run_times": {"relaxation_and_ground_state": ["The learned potential PET-MAD, first guess at the structure, which DFT may not use (4 atoms): 9 s on 4 vCPUs (Intel Xeon).", "r²SCAN single point, 16 runs: from 4 s (4 atoms, 9×9×9 k-mesh, light settings) to 37 s (8 atoms, 432 k-points, spin-polarised, light settings) on 4 vCPUs (AMD EPYC), summing to 3.2 min.", "r²SCAN relaxation, 2 runs (4 atoms): 8 s (686 k-points, 4 steps) and 17 s (3,456 k-points, 5 steps) on 4 vCPUs (AMD EPYC).", "r²SCAN single point with band energies (4 atoms, 864 k-points, bands at 140 k-points): 7 s on 4 vCPUs (AMD EPYC).", "r²SCAN single point with density of states (4 atoms, 2,916 k-points): 10 s on 4 vCPUs (AMD EPYC).", "r²SCAN+SOC single point with density of states (4 atoms, 2,916 k-points): 9 s on 16 vCPUs (AMD EPYC).", "Together these used 18 vCPU-minutes."]}}